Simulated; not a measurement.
{"formula": "Zr2Ir2BiSb", "space_group": "Pm", "property": "elastic stiffness", "method": {"name": "r²SCAN, from the stresses under strains of about 1% with the atoms relaxed, at 0 K", "program": "dft", "known_error": "In our tests of r²SCAN on semiconductors and insulators without moments, the bulk modulus was typically 6% from the measured one (167 crystals), and the shear modulus 4%, mostly too high (57)."}, "notes": ["The constants are the independent ones, in Voigt's notation, with x along a and y in the plane of a and b.", "The first three moduli are a polycrystal's, as Hill's means of Reuss's and Voigt's bounds, and they give the sound speeds and the Debye temperature. The hydrostatic bulk modulus is a single crystal's, in the limit of zero pressure. The minimum conductivity is Cahill's estimate of what vibrations alone would carry in the same solid fully disordered, at high temperature, and isn't the crystal's.", "An elastically stable crystal can still have unstable vibrations.", "The values leave out spin–orbit coupling.", "The remaining notes are on the crystal's structure and ground state.", "With spin–orbit coupling a gap in r²SCAN is usually too narrow, so it needn't be nearer the real one than the gap without."], "caution": "The crystal's structure or ground state is in some doubt; see the notes after the results.", "structure": {"cell": {"a": 11.061, "b": 4.513, "c": 11.07, "beta": 109.48}, "sites": [["Zr", "1a", 0, 0, 0], ["Zr", "1a", 0.2472, 0, 0.7512], ["Zr", "1a", 0.497, 0, 0.5024], ["Zr", "1a", 0.7495, 0, 0.2562], ["Zr", "1b", 0.1233, 0.5, 0.3802], ["Zr", "1b", 0.3745, 0.5, 0.1274], ["Zr", "1b", 0.6215, 0.5, 0.8755], ["Zr", "1b", 0.8744, 0.5, 0.6274], ["Ir", "1a", 0.0022, 0, 0.7517], ["Ir", "1a", 0.2463, 0, 0.5057], ["Ir", "1a", 0.5036, 0, 0.2573], ["Ir", "1a", 0.7481, 0, 0.0019], ["Ir", "1b", 0.1249, 0.5, 0.1222], ["Ir", "1b", 0.3694, 0.5, 0.8732], ["Ir", "1b", 0.6179, 0.5, 0.623], ["Ir", "1b", 0.8745, 0.5, 0.3838], ["Bi", "1a", 0.2486, 0, 0.2531], ["Bi", "1a", 0.4981, 0, 0.0027], ["Bi", "1a", 0.7482, 0, 0.7512], ["Bi", "1b", 0.8744, 0.5, 0.1286], ["Sb", "1a", 0.9984, 0, 0.5034], ["Sb", "1b", 0.1238, 0.5, 0.8761], ["Sb", "1b", 0.3721, 0.5, 0.627], ["Sb", "1b", 0.6237, 0.5, 0.3787]], "relaxed_in": "r²SCAN", "starting_structure": "a calculated one from the Open Quantum Materials Database"}, "values": {"bulk_modulus_GPa": 154, "shear_modulus_GPa": 69.6, "young_modulus_GPa": 181, "poisson_ratio": 0.3, "elastically_stable": true, "elastic_constants_GPa": {"C11": 247, "C12": 107, "C13": 107, "C22": 247, "C23": 107, "C33": 245, "C44": 70.0, "C55": 69.2, "C66": 69.2, "C15": -0.1, "C25": 1.0, "C35": -0.3, "C46": 0.8}, "density_g_per_cm3": 11.4, "hydrostatic_bulk_modulus_GPa": 154, "bulk_modulus_bounds_GPa": [154, 154], "shear_modulus_bounds_GPa": [69.6, 69.6], "universal_anisotropy_index": 0.0, "bulk_over_shear_modulus": 2.21, "young_moduli_along_x_y_z_GPa": [183, 182, 181], "linear_compressibilities_along_x_y_z_per_TPa": [2.17, 2.15, 2.19], "longitudinal_sound_speed_km_per_s": 4.64, "transverse_sound_speed_km_per_s": 2.47, "mean_sound_speed_km_per_s": 2.76, "debye_temperature_K": 294, "minimum_lattice_thermal_conductivity_W_per_m_K": 0.68}, "ground_state": {"method": "r²SCAN", "program": "dft", "energy_above_hull_meV_per_atom": 1, "magnetic_order": "none"}, "notes_on_the_results": {"notes": ["The remaining notes are on the crystal's structure and ground state.", "The ground state's band edges weren't searched for again with spin–orbit coupling, so its gap with that may be too wide.", "Spin–orbit coupling narrows the gap in r²SCAN little, if at all. In our tests on such compounds of Pb, Bi or Po, that gap was typically 20 to 30% narrower than HSE06's, which may itself be too wide."]}, "run_times": {"this_property": ["r²SCAN relaxation in a fixed cell for the elastic constants, 8 runs (24 atoms, 40 k-points, 4 steps): 43 s to 2.0 min each on 16 vCPUs (Intel Xeon), summing to 12 min."]}}